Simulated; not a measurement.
{"formula": "RuSb2", "space_group": "Pnnm", "property": "relaxed structure and ground state", "method": {"name": "OFR2", "program": "VASP 6.6.1", "in_general": "The crystal is relaxed with density functional theory in VASP, a plane-wave PAW code, using OFR2, a meta-GGA functional that takes the density's Laplacian in place of the orbitals' kinetic energy, with spin. DFT starts from a learned potential's guess (PET-MAD or PET-OMat) where that lies near the starting structure, and from the starting structure too where the guess goes far. A few collinear magnetic orders are tried wherever a moment survives, and the relaxation keeps the starting symmetry unless such an order lowers it. All this is at 0 K, for perfectly ordered crystals, without zero-point energy, spin–orbit coupling, a Hubbard U or long-range dispersion forces. VASP gives the energies, forces and stresses, and our own optimiser moves the atoms and the cell, with the stress corrected for the finite cutoff. In our tests 14 of 17 magnets with up to four atoms gave a result, for 4 to 38 core-hours each, and most larger ones hadn't after three hours on 16 CPUs.", "caveats": ["In our tests this functional took one or more elements, which it isn't run on, to energies that seem too low by over 0.1 eV per atom. A compound could do the same."]}, "structure": {"cell": {"a": 5.953, "b": 6.676, "c": 3.193}, "sites": [["Ru", "2a", 0, 0, 0], ["Sb", "4g", 0.1822, 0.3584, 0]], "relaxed_in": "OFR2", "starting_structure": "a measured one from the Crystallography Open Database", "before_relaxation": {"space_group": "Pnnm", "cell": {"a": 5.951, "b": 6.674, "c": 3.179}, "sites": [["Ru", "2a", 0, 0, 0], ["Sb", "4g", 0.1812, 0.359, 0]]}}, "values": {"volume_Å3_per_atom": 21.15, "density_g_per_cm3": 9.02, "formation_energy_eV_per_atom": -0.267, "band_gap_eV": 0.1, "least_direct_gap_eV": 0.53, "magnetic_order": "none"}, "measured": ["Measured at an unlisted temperature: a = 5.951 Å, b = 6.674 Å and c = 3.179 Å (Acta Chemica Scandinavica A 31, 253, 1977; COD 9009915). The relaxed volume is 0.5% larger. In the measured cell, the relaxed fractional coordinates put every atom within 0.01 Å of its measured place."], "notes_on_the_results": {"notes": ["Relaxed RuSb₂: space group Pnnm, 6 atoms in the primitive cell, 21.15 Å³ per atom, 9.02 g/cm³", "Neighbours: Ru has 6 Sb (2 at 2.63 and 4 at 2.65 Å) and 2 Ru at 3.19 Å. Sb has 3 Ru (1 at 2.63 and 2 at 2.65 Å) and 3 Sb (1 at 2.88 and 2 at 3.19 Å).", "Formation energy: −0.267 eV per atom, from hcp Ru (space group P6_3/mmc) and rhombohedral Sb (space group R-3m).", "Magnetism: no moments survive from a start with parallel spins.", "Band gap (OFR2): 0.10 eV, indirect, from the zone-boundary point k = (0.5, 0.5, 0.5) to a point near k = (0, 0, 0.28). The least direct gap is 0.53 eV, at a point near k = (0, 0.3, 0.27). Here k is in the reciprocal axes of the conventional cell."]}, "run_times": {"this_calculation": ["VASP, OFR2 single point, 3 runs (6 atoms): from 2.8 min (192 k-points) to 4.2 min (168 k-points) on 4 vCPUs (AMD EPYC), summing to 10 min.", "The learned potential PET-OMat, finite-difference Hessian to precondition DFT's relaxation (6 atoms): 8 s on 4 vCPUs (AMD EPYC).", "VASP, OFR2 relaxation (6 atoms, 72 k-points, 4 steps): 91 s on 16 vCPUs (Intel Xeon).", "VASP, OFR2 single point with band energies (6 atoms, 168 k-points, bands at 199 k-points): 6.2 min on 16 vCPUs (AMD EPYC).", "Together these used 2.7 vCPU-hours."]}}